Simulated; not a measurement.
{"formula": "Ba2In3GaAl4", "space_group": "P-4m2", "property": "orbital make-up of the electronic states", "method": {"name": "r²SCAN, with Löwdin's projections of the states", "program": "our DFT code", "known_error": "In our tests on 61 crystals, our DFT code and VASP agreed within 0.05 eV on a centre and 1 point on a share nine times in ten, but another choice of orbitals often changes a share by 10 to 60% of itself, and typically moves a centre by 0.1 eV, or by 0.3 for an early metal's d and 0.7 for a metal's p."}, "notes": ["Our DFT code projects the states on free atoms' orbitals, made orthogonal by Löwdin's method, and our own script averages over energy, so counts and shares are approximate.", "A shell's centre is the mean energy of the middle 80% of its filled states, over all its element's atoms, and its marks are the means around their 10% and 90% points. Its count includes its share of the bonds, so a formally empty shell has one too.", "Energies are from the Fermi level, and states are counted down to −17 eV. A shell may have gaps between its marks, so its centre is a mean and needn't be a level. Weight in a distant band can pull a mark far out, and the centre too.", "Densities of states are of both spins, and are converged to about 5%, except beside narrow peaks and in dips. Those at the Fermi level are averaged over about 0.1 eV, so beside a steep edge they take in its tail.", "The rest of the states lies in shells that aren't named, such as most elements' outer s, or in no orbital, as between the atoms. Most metals' empty p shells aren't projected on, so their neighbours' counts and shares take in part of that weight.", "The empty d shell of Ba is projected on for the shares, and not for the counts.", "The d shell of Ba is wide enough to take in part of the neighbours' states, so its weight at the Fermi level can be too high.", "These states are calculated without spin–orbit coupling, which would split Ba 5p and In 5p."], "values": {"filled_shells": {"Ba 5p": {"electrons_per_atom": 5.9, "centre_eV": -13.93, "lower_mark_eV": -14.0, "upper_mark_eV": -13.2}, "In 5s": {"electrons_per_atom": 1.1, "centre_eV": -6.11, "lower_mark_eV": -8.5, "upper_mark_eV": -2.6}, "In 5p": {"electrons_per_atom": 2.5, "centre_eV": -2.87, "lower_mark_eV": -7.2, "upper_mark_eV": -0.7}, "Ga 4s": {"electrons_per_atom": 1.2, "centre_eV": -6.0, "lower_mark_eV": -8.8, "upper_mark_eV": -1.8}, "Ga 4p": {"electrons_per_atom": 2.2, "centre_eV": -2.92, "lower_mark_eV": -7.3, "upper_mark_eV": -0.7}, "Al 3p": {"electrons_per_atom": 2.2, "centre_eV": -3.09, "lower_mark_eV": -8.0, "upper_mark_eV": -0.8}}, "states_at_the_fermi_level_per_eV_per_atom": 0.22, "mean_states_per_eV_per_atom_in_ranges_from_the_fermi_level": {"−1.5 to 0 eV": 0.39, "−0.3 to 0 eV": 0.21, "0 to 0.3 eV": 0.24, "0 to 1.5 eV": 0.4}, "shares_at_the_fermi_level_percent": {"Al 3p": 30, "In 5p": 24, "Ba 5d": 16, "Ga 4p": 9, "Ga 4s": 4, "In 5s": 3, "the rest": 14}, "states_at_the_fermi_level_per_eV_per_atom_of_its_element": {"Ba 5d": 0.18, "In 5s": 0.024, "In 5p": 0.18, "Ga 4s": 0.079, "Ga 4p": 0.2, "Al 3p": 0.16}}, "structure": {"cell": {"a": 4.736, "c": 11.507}, "sites": [["Ba", "2g", 0, 0.5, 0.2456], ["In", "1a", 0, 0, 0], ["In", "2g", 0, 0.5, 0.6349], ["Ga", "1b", 0.5, 0.5, 0], ["Al", "1c", 0.5, 0.5, 0.5], ["Al", "1d", 0, 0, 0.5], ["Al", "2g", 0, 0.5, 0.8747]], "relaxed_in": "r²SCAN", "starting_structure": "a calculated one from the Alexandria database"}, "ground_state": {"method": "r²SCAN", "program": "our DFT code", "energy_above_hull_meV_per_atom": 37, "magnetic_order": "none"}, "notes_on_the_results": {"notes": ["Within 1.5 eV of the Fermi level the density of states, per eV and atom and averaged over about 0.1 eV, is highest (0.65) at +1.30 eV. Within 1.5 eV of the Fermi level it is lowest (0.19) at −0.10 eV."]}, "run_times": {"this_property": ["Our DFT code, r²SCAN single point with density of states, 2 runs (10 atoms, 192 k-points, 1,176-point k-mesh for the density of states): 26 to 27 s each on 16 vCPUs (AMD EPYC).", "Of these, the runs added for the analysis of the shells (methods run: r²SCAN) used 6.9 vCPU-minutes.", "Of these, the runs added for the analysis of the Fermi level (methods run: r²SCAN) used 7.2 vCPU-minutes.", "A calculation may also rest on runs that weren't added for it."]}}